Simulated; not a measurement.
{"formula": "Mg4NiPd2", "space_group": "R-3m", "property": "optical response and colour of a metal", "method": {"name": "r²SCAN", "program": "dft", "known_error": "In our tests on 21 metals, its reflectance near 633 nm missed the measured one by 4 percentage points in the median, but by 19 to 28 in copper, TiN and AuAl₂, and in an earlier test by 38 in VN."}, "notes": ["The spectrum is that of independent particles, without local fields or spin–orbit coupling. The free electrons' damping isn't calculated, but taken as 0.1 eV. The transitions between bands are smeared by 0.1 eV, and their lifetimes, which would smooth peaks and dips, are left out.", "A reflectance is a flat surface's at normal incidence, and the colour is that of its mirror reflection in daylight. They and ε are means over polarisations. The film is free-standing and has that mean ε, and the sunlight is AM1.5G. The sphere is far smaller than the wavelength, and a value for a range is a mean over photon energy.", "The lowest plasmon is taken as the first energy at which ε₁ rises through zero with an ε₂ under 2, or under 5 if that zero is sharp. The strongest peak of energy loss can lie far higher."], "values": {"unscreened_plasma_energy_of_free_electrons_eV": 5.54, "least_unscreened_plasma_energy_over_polarisations_eV": 5.45, "polarisation_of_plasmon_and_onset": "none, as they are those of the mean ε", "lowest_plasmon_eV": 7.19, "interband_onset_eV": null, "reflectance_percent": {"450 nm": 62, "550 nm": 67, "633 nm": 66, "650 nm": 67}, "permittivity_at_633_nm": {"ε1": -9.9, "ε2": 13}, "interband_ε2": {"0.5 eV": 102, "0.75 eV": 36, "1 eV": 29, "1.25 eV": 22, "1.5 eV": 19, "2 eV": 13, "3 eV": 6.7, "5 eV": 3.2}, "plasmonic_quality_−ε1/ε2_at_633_nm": 0.76, "colour_CIELAB": {"L*": 85, "a*": -3, "b*": 3, "C*": 5}, "sunlight_absorbed_by_an_opaque_piece_percent": 28, "daylight_through_a_10_nm_film_percent": 31, "width_of_hyperbolic_range_eV": 0.0, "absorption_of_a_small_sphere_in_water_um2_per_um3": {"400 to 700 nm": 25, "700 to 1350 nm": 4.1}, "mean_interband_ε2_from_800_to_2500_nm": 34}, "structure": {"cell": {"a": 4.425, "c": 21.197}, "sites": [["Mg", "6c", 0, 0, 0.1269], ["Mg", "6c", 0, 0, 0.3795], ["Ni", "3a", 0, 0, 0], ["Pd", "6c", 0, 0, 0.2559]], "relaxed_in": "r²SCAN", "starting_structure": "a calculated one from the Alexandria database"}, "ground_state": {"method": "r²SCAN", "program": "dft", "energy_above_hull_meV_per_atom": 83, "magnetic_order": "none"}, "notes_on_the_results": {"notes": ["The free electrons' plasma energy is 5.54 eV (5.6 across c and 5.5 along c). With the transitions between bands, the lowest plasmon lies at 7.19 eV, where the mean ε₁ rises through zero and ε₂, with the free electrons' part, is 1.8. By axis, the lowest plasmons are: 7.13 eV across c and 7.71 eV along c.", "The mean ε₂ of the transitions between bands is already over 1 at 0.3 eV, the lowest energy that is looked at, so no onset is given. A clear window, in which it stays under 1 just above the plasmon, is looked for only where the plasmon lies under 5 eV.", "At 633 nm, depending on the polarisation, it reflects 68% across c and 61% along c, a contrast of 7 points.", "The absorption of a small sphere of it in water has no strong, clear peak between 0.5 and 5 eV, but rises to 130 μm² per μm³ by 5 eV. The sphere's plasmon needs ε₁ near −3.5 and a small ε₂.", "From 7.13 eV to 7.70 eV, ε₁ is negative for one polarisation and positive for another. But to count as hyperbolic it has to be larger in size than ε₂ in both, and no such range is 0.05 eV wide. Within that stretch it comes nearest at 7.52 eV, where ε is 0.23 + 2.0i across c and −0.22 + 1.9i along c."]}, "run_times": {"this_property": ["r²SCAN single point with independent-particle optics (7 atoms, 500 k-points, 100 bands, k·p interpolation between the k-points): 65 s on 4 vCPUs (AMD EPYC)."]}}